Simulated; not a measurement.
{"formula": "KGdZnTe3", "space_group": "Cmcm", "property": "magnetic ground state among collinear orders", "method": {"name": "r²SCAN+rVV10", "program": "dft", "known_error": "On compounds whose moments are Gd's in our tests, it told rightly whether a magnet has a net moment or is an antiferromagnet in 74 of 88, and gave a net moment to 14 of the 68 antiferromagnets. Its competing phases and elements may have used any of our builds. Put on one zero, their energies agreed within 0.13 meV per atom in nine of ten, but about one magnetic run in fifty ended in another state."}, "notes": ["The moments are spins alone, and a site's is that within a sphere whose radius is about 0.4 of its atom's shortest bond.", "The values with spin–orbit coupling rest on a further run, with no atom moved and the spins started along c. All the others leave it out.", "The gap in r²SCAN+rVV10 is typically 20 to 30% too narrow, by our tests.", "With spin–orbit coupling a gap in r²SCAN+rVV10 is usually too narrow, so it needn't be nearer the real one than the gap without."], "caution": "Some of these results are doubtful; see the notes after them.", "structure": {"cell": {"a": 4.381, "b": 15.376, "c": 11.669}, "sites": [["K", "4c", 0, 0.2493, 0.25], ["Gd", "4a", 0, 0, 0], ["Zn", "4c", 0, 0.5367, 0.25], ["Te", "4c", 0, 0.9296, 0.25], ["Te", "8f", 0, 0.3663, 0.564]], "relaxed_in": "r²SCAN+rVV10", "starting_structure": "a calculated one, made by putting other elements into a structure from the Materials Project or the Crystallography Open Database and relaxing it with the learned potential PET-OMat"}, "values": {"magnetic_order": "antiferromagnetic", "kind_of_order_is_decided_in_this_method": true, "net_moment_μB_per_formula_unit": 0.0, "site_moments_μB": {"Gd": [7.02, -7.02]}, "with_spin_orbit": {"sizes_of_spin_moments_μB": {"Gd": 6.99}}, "without_it_on_the_same_k_points": {"sizes_of_spin_moments_μB": {"Gd": 7.02}}, "list_of_orders": [{"order": "the ground state's order (spins opposed in all of the Gd–Gd pairs at 4.38 Å, all at 5.83 Å and half at 7.99 Å)", "energy_meV_per_magnetic_atom": -2.3}, {"order": "spins opposed in all of the Gd–Gd pairs at 4.38 Å, half at 5.83 Å and half at 7.99 Å", "energy_meV_per_magnetic_atom": -1.4}, {"order": "spins opposed in none of the Gd–Gd pairs at 4.38 Å, all at 5.83 Å and none at 7.99 Å", "energy_meV_per_magnetic_atom": -1.4}, {"order": "spins opposed in none of the Gd–Gd pairs at 4.38 Å, all at 5.83 Å and all at 7.99 Å", "energy_meV_per_magnetic_atom": -1.4}, {"order": "parallel spins", "energy_meV_per_magnetic_atom": 0}]}, "ground_state": {"method": "r²SCAN+rVV10", "program": "dft", "energy_above_hull_meV_per_atom": 15}, "notes_on_the_results": {"notes": ["By their coarse meshes of k-points, the list's energies can be several meV off.", "Spins are opposed in all of the Gd–Gd pairs at 4.38 Å and in all at 5.83 Å. The spins form alternating (112) layers, 3.4 Å apart.", "This is the lowest state found from nine collinear starts. The list's distances and energies, per Gd, are from rougher runs with fewer k-points, on the structure relaxed from parallel spins. With the full k-points, and relaxed only where that promised a gain, this state lies 1.6 meV per Gd below parallel spins. Relaxing this order promised next to no gain, so its structure is the one to which the parallel start relaxed. The list leaves out further states, from −0.8 up.", "The ground state's band edges weren't searched for again with spin–orbit coupling, so its gap with that may be too wide."]}}